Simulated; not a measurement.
{"formula": "Ba2NiRuSi2", "space_group": "P-4m2", "property": "electric field gradients and quadrupole couplings", "method": {"name": "r²SCAN+rVV10", "program": "our DFT code", "known_error": "In our tests on 74 crystals, none a known magnet or with a U, 83 quadrupole couplings lay typically 10% from the measured ones, but small ones can be far off, and in four salts with nearly degenerate d orbitals Fe's Mössbauer splittings were mostly 1.6 to 3 times too large."}, "notes": ["The gradients are for atoms at rest. Vzz is the tensor's principal value of largest size. A coupling is the size of eQVzz/h, for the isotope's tabulated quadrupole moment Q (Stone, IAEA, INDC(NDS)-0833, 2021).", "The gradient at Ni is less sure than the known error says. In our repeats of gradients over 0.3 × 10²¹ V/m² that passed our other checks, our DFT code's and VASP's sizes differed by over a quarter at 17 of 48 sites of Ni and 12 of 44 of Ir, against 4% of all others.", "The gradients are those of the magnetic state, whose order, uneven filling of the orbitals or slight distortion can give a site a gradient or an asymmetry that the structure's symmetry forbids. Where it makes a site's atoms differ, the largest is given. An NQR line leaves out the hyperfine field of that order, which would split it."], "caution": "Some of these results are doubtful; see the notes after them.", "structure": {"cell": {"a": 4.011, "c": 9.936}, "sites": [["Ba", "2g", 0, 0.5, 0.2948], ["Ni", "1a", 0, 0, 0], ["Ru", "1b", 0.5, 0.5, 0], ["Si", "2g", 0, 0.5, 0.8805]], "relaxed_in": "r²SCAN+rVV10", "starting_structure": "a calculated one from the Open Quantum Materials Database"}, "values": {"sites": {"Ba": {"Vzz_1e21_V_per_m2": -8.27, "asymmetry": 0.12, "Vzz_axis": "along c", "isotope": "137Ba", "quadrupole_coupling_size_MHz": 47.2, "highest_NQR_line_MHz": 23.7}, "Ni": {"Vzz_1e21_V_per_m2": -0.69, "asymmetry": 0.0, "isotope": "61Ni", "quadrupole_coupling_size_MHz": 2.69, "highest_NQR_line_MHz": 1.34}, "Ru": {"Vzz_1e21_V_per_m2": null}, "Si": {"Vzz_1e21_V_per_m2": -1.73, "asymmetry": 0.73}}}, "ground_state": {"method": "r²SCAN+rVV10", "program": "our DFT code", "energy_above_hull_meV_per_atom": 0, "magnetic_order": "antiferromagnetic"}, "notes_on_the_results": {"notes": ["In 10²¹ V/m², Vzz comes out as +0.07 (asymmetry 0.00) at Ru. That isn't given as a value, since it changes much with the k-points.", "At Ni and Si, a coarser mesh of k-points may change the gradient by up to a quarter, or by 0.04 × 10²¹ V/m² where it is small.", "The remaining notes are on the crystal's structure and ground state.", "Each spin is spread over several atoms or lies between them. The spin density's absolute value adds up to 0.74 μB per formula unit, and the moments within atomic spheres, without their signs, to 0.10. The state that counts as parallel spins has a net moment of 0.70 μB per formula unit. DFT often gives a metal weak moments that the real one lacks, so this one's may not be real."]}, "run_times": {"this_property": ["Our DFT code, r²SCAN+rVV10 single point with electric field gradients, 2 runs (12 atoms, spin-polarised): 5.2 min (576 k-points) and 7.2 min (288 k-points) on 4 vCPUs (Intel Xeon).", "Our DFT code, r²SCAN+rVV10 single point with electric field gradients, 2 runs (12 atoms, spin-polarised): 2.3 min (288 k-points) and 3.1 min (576 k-points) on 16 vCPUs (Intel Xeon).", "Together these used 2.3 vCPU-hours."]}}